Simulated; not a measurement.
{"formula": "C15H8ClN2O3Re", "space_group": "C2/m", "property": "Bader charges", "method": {"name": "r²SCAN+rVV10, with Bader's analysis of the density", "program": "our DFT code", "known_error": "In our tests on over 100 crystals, our DFT code's and VASP's mean charges of an element differed by 0.01 e in the median, and by about 0.3 e at most, in perchlorates, where our DFT code's match a calculation with all the electrons."}, "notes": ["Sites are numbered by element in the order of the structure's list, and are given only where an element's atoms differ by 0.05 e or more.", "A Bader charge is not an oxidation state: in a salt it's usually smaller, and in an alloy it also counts how the atoms share the space.", "Our own script averages the atoms' charges, and gives any maximum of the density on a bond between two like atoms of a non-metal or metalloid to those atoms.", "The values leave out spin–orbit coupling.", "The remaining notes are on the crystal's structure and ground state.", "In a crystal of molecules, the gap in r²SCAN+rVV10 was typically 35 to 45% narrower than by G₀W₀ in our tests."], "values": {"mean_charges_e": {"N": -1.34, "H": 0.11, "Re": 1.56, "C": 0.31, "O": -1.22, "Cl": -0.68}, "charges_of_unlike_sites_e": {"C1": 0.83, "C2": -0.01, "C3": 0.01, "C4": -0.03, "C5": 0.86, "C6": 0.0, "C7": 0.5, "C8": 0.55}, "mean_basin_volumes_Å3": {"N": 12.1, "H": 6.4, "Re": 13.7, "C": 10.2, "O": 18.7, "Cl": 35.7}}, "structure": {"cell": {"a": 15.316, "b": 11.669, "c": 7.852, "beta": 105.77}, "sites": [["N", "8j", 0.2264, 0.1145, 0.2041], ["H", "8j", 0.0111, 0.1053, 0.2997], ["H", "8j", 0.0502, 0.29, 0.8543], ["H", "8j", 0.1611, 0.3861, 0.1091], ["H", "8j", 0.2275, 0.2307, 0.6765], ["Re", "4i", 0.3207, 0, 0.3825], ["C", "4i", 0.4038, 0, 0.2427], ["C", "8j", 0.0377, 0.0583, 0.8023], ["C", "8j", 0.1005, 0.121, 0.9379], ["C", "8j", 0.0997, 0.2412, 0.9517], ["C", "8j", 0.1095, 0.3816, 0.476], ["C", "8j", 0.1607, 0.2941, 0.091], ["C", "8j", 0.1649, 0.0609, 0.0699], ["C", "8j", 0.2236, 0.2283, 0.2143], ["O", "4i", 0.4561, 0, 0.1596], ["O", "8j", 0.0692, 0.3054, 0.3981], ["Cl", "4i", 0.205, 0, 0.5527]], "relaxed_in": "r²SCAN+rVV10", "starting_structure": "a measured one from the Crystallography Open Database"}, "ground_state": {"method": "r²SCAN+rVV10", "program": "our DFT code", "energy_above_hull_meV_per_atom": 207, "magnetic_order": "none"}, "notes_on_the_results": {"notes": ["The remaining notes are on the crystal's structure and ground state.", "Its volume ends 6% smaller than in the measured structure from which it began. The calculation leaves out thermal and zero-point expansion."]}, "run_times": {"this_property": ["Our DFT code, r²SCAN+rVV10 single point with Bader charges (60 atoms, 60 k-points): 50 s on 16 vCPUs (Intel Xeon)."]}}